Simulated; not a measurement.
{"series": "Responses to fields and strains: HfO2 with 2n Gd on cation sites, n Ti on cation sites and n anion vacancies, in a cell of 32 formula units, stress-free", "what_changes": "the number n", "about": "These values are gathered from the members' own records, and the series may have further members that aren't given here. A pair of members is compared in the methods that have both. The methods disagree on it if two put it in opposite orders, each by more than any stated margin, and it's otherwise too close to tell if one is within that margin. Signs are counted likewise. A percentage is null where the mean size is within the margin. Agreement between methods doesn't show that they're right.", "quantities": [{"quantity": "the polar phase's mean static permittivity", "methods_and_checks": ["DFT, for one domain at 0 K, from structures that the learned potential PET-MAD proposed. Each functional has its own relaxations. Against measurements, the static permittivity of stress-free cells in r²SCAN+rVV10 had errors of −31 to +145% (8 values) in HfO2 and its alloys and −11 to +27% (6 values) in ZrO2 and its alloys."], "members": [{"member": "n = 0 (Hf32O64)", "r²SCAN+rVV10": 20.9, "r²SCAN": 21.6, "PBEsol": 22.3, "LDA": 21.1, "HSE06": 20.8}, {"member": "n = 1 (Hf29Gd2TiO63)", "r²SCAN+rVV10": 22.5, "r²SCAN": 23.4, "PBEsol": 23.9, "LDA": 22.5, "HSE06": 23.1}, {"member": "n = 2 (Hf26Gd4Ti2O62)", "note": "In every method the polar cell lies 26% of the way from the pure phase to the antipolar phase, so its piezoelectric constants can be far from an undistorted one's.", "r²SCAN+rVV10": 23.2, "r²SCAN": 23.9, "PBEsol": 24.6, "LDA": 23.4, "HSE06": 23.2}], "agreement": {"margin": 0.2, "all methods": {"on_each_member's_sign": {"agree": 3, "disagree": 0}, "on_each_pair's_order": {"agree": 2, "disagree": 0, "too_close_to_tell": 1}}, "r²SCAN against r²SCAN+rVV10": {"on_each_member's_sign": {"agree": 3, "disagree": 0}, "on_each_pair's_order": {"agree": 3, "disagree": 0}, "mean_difference": 0.767, "mean_absolute_difference_as_percent_of_the_mean_size": 3.5, "mean_absolute_difference_in_changes_between_members_as_percent_of_their_mean_size": 8.7}, "PBEsol against r²SCAN+rVV10": {"on_each_member's_sign": {"agree": 3, "disagree": 0}, "on_each_pair's_order": {"agree": 3, "disagree": 0}, "mean_difference": 1.4, "mean_absolute_difference_as_percent_of_the_mean_size": 6.3, "mean_absolute_difference_in_changes_between_members_as_percent_of_their_mean_size": 0.0}, "LDA against r²SCAN+rVV10": {"on_each_member's_sign": {"agree": 3, "disagree": 0}, "on_each_pair's_order": {"agree": 3, "disagree": 0}, "mean_difference": 0.133, "mean_absolute_difference_as_percent_of_the_mean_size": 0.6, "mean_absolute_difference_in_changes_between_members_as_percent_of_their_mean_size": 8.7}, "HSE06 against r²SCAN+rVV10": {"on_each_member's_sign": {"agree": 3, "disagree": 0}, "on_each_pair's_order": {"agree": 2, "disagree": 0, "too_close_to_tell": 1}, "mean_difference": 0.167, "mean_absolute_difference_as_percent_of_the_mean_size": 1.1, "mean_absolute_difference_in_changes_between_members_as_percent_of_their_mean_size": 30.4}}}, {"quantity": "the polar phase's e33, in C/m²", "methods_and_checks": ["DFT, for one domain at 0 K, from structures that the learned potential PET-MAD proposed. Each functional has its own relaxations. Signs are for an axis along the polarisation, as counted from the fluorite structure. This quantity wasn't checked against measurements in HfO2 or ZrO2."], "members": [{"member": "n = 0 (Hf32O64)", "r²SCAN+rVV10": -1.4, "r²SCAN": -1.27, "PBEsol": -1.34, "LDA": -1.47, "HSE06": -1.3}, {"member": "n = 1 (Hf29Gd2TiO63)", "r²SCAN+rVV10": -1.18, "r²SCAN": -1.2, "PBEsol": -1.15, "LDA": -1.2, "HSE06": -1.6}, {"member": "n = 2 (Hf26Gd4Ti2O62)", "note": "In every method the polar cell lies 26% of the way from the pure phase to the antipolar phase, so its piezoelectric constants can be far from an undistorted one's.", "r²SCAN": -0.63, "PBEsol": -0.65, "HSE06": -0.64}]}, {"quantity": "the polar phase's d33 with its plane clamped, in pm/V", "methods_and_checks": ["DFT, for one domain at 0 K, from structures that the learned potential PET-MAD proposed. Each functional has its own relaxations. Signs are for an axis along the polarisation, as counted from the fluorite structure. This quantity wasn't checked against measurements in HfO2 or ZrO2."], "members": [{"member": "n = 0 (Hf32O64)", "r²SCAN+rVV10": -3.42, "r²SCAN": -3.1, "PBEsol": -3.42, "LDA": -3.64, "HSE06": -3.11}, {"member": "n = 1 (Hf29Gd2TiO63)", "r²SCAN+rVV10": -2.97, "r²SCAN": -3.05, "PBEsol": -3.03, "LDA": -3.04, "HSE06": -4.37}, {"member": "n = 2 (Hf26Gd4Ti2O62)", "note": "In every method the polar cell lies 26% of the way from the pure phase to the antipolar phase, so its piezoelectric constants can be far from an undistorted one's.", "r²SCAN": -1.6, "PBEsol": -1.72, "HSE06": -1.63}]}, {"quantity": "the tetragonal phase's mean static permittivity", "methods_and_checks": ["DFT, for one domain at 0 K, from structures that the learned potential PET-MAD proposed. Each functional has its own relaxations. Against measurements, the static permittivity of stress-free cells in r²SCAN+rVV10 had errors of −31 to +145% (8 values) in HfO2 and its alloys and −11 to +27% (6 values) in ZrO2 and its alloys."], "members": [{"member": "n = 0 (Hf32O64)", "r²SCAN+rVV10": 79.6, "r²SCAN": 122.1, "PBEsol": 85.4, "LDA": 56.2, "HSE06": 81.3}, {"member": "n = 1 (Hf29Gd2TiO63)", "note": "In r²SCAN and HSE06 the tetragonal cell has distorted with the cell's own period, and only 67% of the Hf and Zr that could have eight bonds keep them. That can halve its permittivity. The other methods are in a less distorted form.", "r²SCAN+rVV10": 39.2, "r²SCAN": 44.4, "PBEsol": 42.0, "LDA": 38.7, "HSE06": 39.3}, {"member": "n = 2 (Hf26Gd4Ti2O62)", "note": "In r²SCAN+rVV10 it's nearer to the cubic phase than to the tetragonal one. In every method the tetragonal cell has distorted with the cell's own period, and only 26% of the Hf and Zr that could have eight bonds keep them. That can halve its permittivity.", "r²SCAN+rVV10": 23.6, "r²SCAN": 24.1, "PBEsol": 24.6, "LDA": 23.5, "HSE06": 23.2}], "agreement": {"margin": 0.6, "all methods": {"on_each_member's_sign": {"agree": 3, "disagree": 0}, "on_each_pair's_order": {"agree": 3, "disagree": 0}}, "r²SCAN against r²SCAN+rVV10": {"on_each_member's_sign": {"agree": 3, "disagree": 0}, "on_each_pair's_order": {"agree": 3, "disagree": 0}, "mean_difference": 16.1, "mean_absolute_difference_as_percent_of_the_mean_size": 33.8, "mean_absolute_difference_in_changes_between_members_as_percent_of_their_mean_size": 75.0}, "PBEsol against r²SCAN+rVV10": {"on_each_member's_sign": {"agree": 3, "disagree": 0}, "on_each_pair's_order": {"agree": 3, "disagree": 0}, "mean_difference": 3.2, "mean_absolute_difference_as_percent_of_the_mean_size": 6.7, "mean_absolute_difference_in_changes_between_members_as_percent_of_their_mean_size": 8.6}, "LDA against r²SCAN+rVV10": {"on_each_member's_sign": {"agree": 3, "disagree": 0}, "on_each_pair's_order": {"agree": 3, "disagree": 0}, "mean_difference": -8.0, "mean_absolute_difference_as_percent_of_the_mean_size": 16.9, "mean_absolute_difference_in_changes_between_members_as_percent_of_their_mean_size": 41.6}, "HSE06 against r²SCAN+rVV10": {"on_each_member's_sign": {"agree": 3, "disagree": 0}, "on_each_pair's_order": {"agree": 3, "disagree": 0}, "mean_difference": 0.467, "mean_absolute_difference_as_percent_of_the_mean_size": 1.5, "mean_absolute_difference_in_changes_between_members_as_percent_of_their_mean_size": 3.8}}}, {"quantity": "the monoclinic phase's mean static permittivity", "methods_and_checks": ["DFT, for one domain at 0 K, from structures that the learned potential PET-MAD proposed. Each functional has its own relaxations. Against measurements, the static permittivity of stress-free cells in r²SCAN+rVV10 had errors of −31 to +145% (8 values) in HfO2 and its alloys and −11 to +27% (6 values) in ZrO2 and its alloys."], "members": [{"member": "n = 0 (Hf32O64)", "r²SCAN+rVV10": 17.3, "r²SCAN": 17.6, "PBEsol": 18.2, "LDA": 17.5, "HSE06": 17.0}, {"member": "n = 1 (Hf29Gd2TiO63)", "r²SCAN+rVV10": 17.5, "r²SCAN": 18.0, "PBEsol": 18.5, "LDA": 17.6, "HSE06": 17.3}, {"member": "n = 2 (Hf26Gd4Ti2O62)", "r²SCAN+rVV10": 18.6, "r²SCAN": 19.6, "PBEsol": 19.4, "LDA": 18.2, "HSE06": 18.8}], "agreement": {"margin": 0.2, "all methods": {"on_each_member's_sign": {"agree": 3, "disagree": 0}, "on_each_pair's_order": {"agree": 2, "disagree": 0, "too_close_to_tell": 1}}, "r²SCAN against r²SCAN+rVV10": {"on_each_member's_sign": {"agree": 3, "disagree": 0}, "on_each_pair's_order": {"agree": 2, "disagree": 0, "too_close_to_tell": 1}, "mean_difference": 0.6, "mean_absolute_difference_as_percent_of_the_mean_size": 3.4, "mean_absolute_difference_in_changes_between_members_as_percent_of_their_mean_size": 53.8}, "PBEsol against r²SCAN+rVV10": {"on_each_member's_sign": {"agree": 3, "disagree": 0}, "on_each_pair's_order": {"agree": 2, "disagree": 0, "too_close_to_tell": 1}, "mean_difference": 0.9, "mean_absolute_difference_as_percent_of_the_mean_size": 5.1, "mean_absolute_difference_in_changes_between_members_as_percent_of_their_mean_size": 15.4}, "LDA against r²SCAN+rVV10": {"on_each_member's_sign": {"agree": 3, "disagree": 0}, "on_each_pair's_order": {"agree": 2, "disagree": 0, "too_close_to_tell": 1}, "mean_difference": -0.0333, "mean_absolute_difference_as_percent_of_the_mean_size": 1.3, "mean_absolute_difference_in_changes_between_members_as_percent_of_their_mean_size": 46.2}, "HSE06 against r²SCAN+rVV10": {"on_each_member's_sign": {"agree": 3, "disagree": 0}, "on_each_pair's_order": {"agree": 2, "disagree": 0, "too_close_to_tell": 1}, "mean_difference": -0.1, "mean_absolute_difference_as_percent_of_the_mean_size": 1.3, "mean_absolute_difference_in_changes_between_members_as_percent_of_their_mean_size": 38.5}}}]}